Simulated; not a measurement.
{"material": "ZrNCl on GeSe", "family": "stacked monolayers of unlike semiconductors", "design": {"first": "GeSe", "second": "ZrNCl"}, "what": "The band offsets of one monolayer on another. The barrier for an electron is the second sheet's conduction edge less the first's, and for a hole the first's valence edge less the second's. Where a sheet's two faces are of different elements, the one named last faces the other sheet. A polar sheet's free structure may be given either way up. No sheet's stability was tested. Structures are Cartesian, in Å.", "method": "Each free sheet is relaxed in r²SCAN+rVV10 within its structure type, after a rough relaxation in PBEsol. Its band edges against the vacuum are HSE06's, with r²SCAN's shift by spin–orbit coupling. A slightly strained common cell, relaxed in r²SCAN+rVV10, adds the dipole that joining makes. It stands for a twisted or incommensurate stack, on which the spacing and binding depend. The sheets' mixing of states and screening of each other are left out, as are excitons, and an alloy is one ordered cell. All is in VASP, without spin polarisation.", "check_against_measurements": {"summary": "No barrier for electrons was scored against a measurement in this family. Five between dichalcogenides of Mo, W or Pt were missed by 0.07 eV on average (Baranowski 2017, Li 2021, Catanzaro 2023, Zhao 2024, Zhang 2025). The one that was found for another sheet, from MoS₂ into BN, is converted from two measurements for holes that disagree (Xing 2020, Huberich 2026), and the calculation is 1.3 eV under their mean. The barrier for holes failed its check, mostly through doubtful measurements that it missed by up to 2.8 eV, as from WSe₂ into SnS₂ (Zribi 2019). It was 0.4 to 0.5 eV too small into BN from three dichalcogenides (Ulstrup 2019, Sushko 2020, Magorrian 2022), and 0.4 too large from MoSe₂ into PbI₂ (Xiao 2020). From WS₂ into GaS it is 0.97 eV, against 0.58 for stoichiometric GaS and 0.92 for a sulphur-poor film (Lu 2021). The least change below is a guess from those misses. No binding energy was checked.", "properties": {"barrier for electrons": {"bar": "unchecked", "least_change_taken_as_resolved": "0.6 eV"}}, "failed": {"barrier for holes": "an error in a change of 1.12 eV, against a bar of 0.35 and 1.07 for predicting no change, mostly through three doubtful measurements among nine"}}, "caution": "Some of these results are doubtful; see the notes after them.", "first": {"name": "GeSe", "formula": "GeSe", "structure_type": "puckered, like black phosphorus", "edges_against_the_facing_vacuum_eV": {"r2SCAN": {"valence": -4.908, "conduction": -3.314}, "HSE06": {"valence": -5.065, "conduction": -3.193}, "HSE06_with_spin_orbit_shift": {"valence": -5.048, "conduction": -3.229}}, "edges_in_this_cell's_zone": ["0.55 Å⁻¹ from Γ", "0.65 Å⁻¹ from Γ"], "gap_eV": 1.819, "least_direct_gap_eV": 2.076, "vacuum_rise_from_far_to_facing_side_eV": -0.0, "before_relaxing": {"symbols": ["Ge", "Se", "Ge", "Se"], "cell": [[3.96, 0.0, 0.0], [0.0, 4.368, 0.0], [0.0, 0.0, 16.544]], "positions": [[0.0, 0.17472, 9.544], [1.98, 2.00928, 9.544], [1.98, 2.35872, 7.0], [0.0, -0.17472, 7.0]]}, "relaxed": {"symbols": ["Ge", "Se", "Ge", "Se"], "cell": [[3.786147, 0.0, 0.0], [0.0, 4.580577, 0.0], [0.0, 0.0, 16.58345]], "positions": [[0.0, 0.279277, 9.58345], [1.893074, 2.011011, 9.462981], [1.893074, 2.569566, 7.0], [0.0, 4.3013, 7.120468]]}}, "second": {"name": "ZrNCl", "formula": "ZrNCl", "structure_type": "like β-ZrNCl", "edges_against_the_facing_vacuum_eV": {"r2SCAN": {"valence": -6.923, "conduction": -4.716}, "HSE06": {"valence": -7.365, "conduction": -4.481}, "HSE06_with_spin_orbit_shift": {"valence": -7.365, "conduction": -4.483}}, "edges_in_this_cell's_zone": ["Γ", "K"], "gap_eV": 2.881, "least_direct_gap_eV": 3.187, "vacuum_rise_from_far_to_facing_side_eV": -0.0, "before_relaxing": {"symbols": ["Cl", "Zr", "N", "N", "Zr", "Cl"], "cell": [[3.62, 0.0, 0.0], [-1.81, 3.135012, 0.0], [0.0, 0.0, 20.143708]], "positions": [[1.81, 1.045004, 7.0], [0.0, 0.0, 8.771854], [-0.0, 2.090008, 9.221854], [0.0, 0.0, 10.921854], [-0.0, 2.090008, 11.371854], [1.81, 1.045004, 13.143708]]}, "relaxed": {"symbols": ["Cl", "Zr", "N", "N", "Zr", "Cl"], "cell": [[3.605669, 0.0, 0.0], [-1.802835, 3.122601, 0.0], [0.0, 0.0, 20.232315]], "positions": [[1.802835, 1.040867, 7.0], [0.0, -0.0, 8.803427], [0.0, 2.081734, 9.259078], [0.0, -0.0, 10.973237], [0.0, 2.081734, 11.428889], [1.802835, 1.040867, 13.232315]]}}, "alignment": "type II, with electrons in ZrNCl and holes in GeSe, 0.46 eV apart", "barriers_from_first_into_second_eV": {"electron": -1.358, "hole": 2.421}, "stack": {"principal_strains": [[0.0261, -0.0061], [0.0062, -0.0242]], "spacing_A": 3.356, "rigid_binding_meV_per_A2": 14.29, "rise_of_second_sheet_by_the_dipole_eV": -0.104, "before_relaxing": {"symbols": ["Ge", "Se", "Ge", "Se", "Ge", "Se", "Ge", "Se", "Ge", "Se", "Ge", "Se", "Ge", "Se", "Ge", "Se", "Ge", "Se", "Ge", "Se", "Cl", "Zr", "N", "N", "Zr", "Cl", "Cl", "Zr", "N", "N", "Zr", "Cl", "Cl", "Zr", "N", "N", "Zr", "Cl", "Cl", "Zr", "N", "N", "Zr", "Cl", "Cl", "Zr", "N", "N", "Zr", "Cl", "Cl", "Zr", "N", "N", "Zr", "Cl", "Cl", "Zr", "N", "N", "Zr", "Cl", "Cl", "Zr", "N", "N", "Zr", "Cl"], "cell": [[6.095865, 0.0, 0.0], [0.085414, 14.507582, 0.0], [0.0, 0.0, 26.514765]], "positions": [[3.947807, 11.429161, 9.58345], [4.096397, 8.881454, 9.462981], [4.540311, 8.527644, 7.0], [1.048465, 8.881454, 7.120468], [1.492378, 8.527644, 9.58345], [1.640968, 5.979938, 9.462981], [2.084882, 5.626127, 7.0], [4.688901, 5.979938, 7.120468], [5.132815, 5.626128, 9.58345], [5.281404, 3.078421, 9.462981], [5.725318, 2.724611, 7.0], [2.233472, 3.078421, 7.120468], [2.677386, 2.724612, 9.58345], [2.825975, 0.176905, 9.462981], [3.355304, 14.330677, 7.0], [5.873909, 0.176905, 7.120468], [0.307371, 14.330677, 9.58345], [0.45596, 11.782971, 9.462981], [0.899875, 11.42916, 7.0], [3.503894, 11.782971, 7.120468], [2.406015, 11.050686, 19.514765], [3.43267, 12.864135, 17.711338], [4.437971, 11.050687, 17.255687], [3.43267, 12.864135, 15.541528], [4.437971, 11.050687, 15.085876], [2.406015, 11.050686, 13.28245], [5.443271, 9.237239, 19.514765], [0.374061, 11.050687, 17.711338], [1.379361, 9.237239, 17.255687], [0.374061, 11.050687, 15.541528], [1.379361, 9.237239, 15.085876], [5.443271, 9.237239, 13.28245], [2.384662, 7.423791, 19.514765], [3.411317, 9.237239, 17.711338], [4.416617, 7.423791, 17.255687], [3.411317, 9.237239, 15.541528], [4.416617, 7.423791, 15.085876], [2.384662, 7.423791, 13.28245], [5.421918, 5.610343, 19.514765], [0.352707, 7.423791, 17.711338], [1.358008, 5.610343, 17.255687], [0.352707, 7.423791, 15.541528], [1.358008, 5.610343, 15.085876], [5.421918, 5.610343, 13.28245], [2.363308, 3.796895, 19.514765], [3.389963, 5.610343, 17.711338], [4.395263, 3.796895, 17.255687], [3.389963, 5.610343, 15.541528], [4.395263, 3.796895, 15.085876], [2.363308, 3.796895, 13.28245], [5.400564, 1.983447, 19.514765], [0.331354, 3.796896, 17.711338], [1.336654, 1.983448, 17.255687], [0.331354, 3.796896, 15.541528], [1.336654, 1.983448, 15.085876], [5.400564, 1.983447, 13.28245], [2.341955, 0.17, 19.514765], [3.368609, 1.983448, 17.711338], [4.37391, 0.17, 17.255687], [3.368609, 1.983448, 15.541528], [4.37391, 0.17, 15.085876], [2.341955, 0.17, 13.28245], [5.464625, 12.864134, 19.514765], [0.31, 0.17, 17.711338], [1.400715, 12.864134, 17.255687], [0.31, 0.17, 15.541528], [1.400715, 12.864134, 15.085876], [5.464625, 12.864134, 13.28245]]}, "relaxed": {"symbols": ["Ge", "Se", "Ge", "Se", "Ge", "Se", "Ge", "Se", "Ge", "Se", "Ge", "Se", "Ge", "Se", "Ge", "Se", "Ge", "Se", "Ge", "Se", "Cl", "Zr", "N", "N", "Zr", "Cl", "Cl", "Zr", "N", "N", "Zr", "Cl", "Cl", "Zr", "N", "N", "Zr", "Cl", "Cl", "Zr", "N", "N", "Zr", "Cl", "Cl", "Zr", "N", "N", "Zr", "Cl", "Cl", "Zr", "N", "N", "Zr", "Cl", "Cl", "Zr", "N", "N", "Zr", "Cl", "Cl", "Zr", "N", "N", "Zr", "Cl"], "cell": [[6.095865, 0.0, 0.0], [0.085414, 14.507582, 0.0], [0.0, 0.0, 26.207636]], "positions": [[3.976205, 11.441271, 9.577993], [4.067817, 8.873701, 9.462863], [4.55858, 8.537609, 7.00534], [1.020109, 8.875649, 7.125275], [1.507557, 8.538857, 9.580714], [1.616335, 5.970229, 9.467137], [2.10775, 5.636112, 7.007092], [4.660937, 5.975464, 7.108], [5.149872, 5.641279, 9.558677], [5.260699, 3.077079, 9.455528], [5.748369, 2.735993, 7.002756], [2.208731, 3.074353, 7.117831], [2.699025, 2.730203, 9.56745], [2.810578, 0.164591, 9.444396], [3.374889, 14.339984, 7.0], [5.849805, 0.173135, 7.129492], [0.329314, 14.340015, 9.581863], [0.438648, 11.775099, 9.464253], [0.926595, 11.439537, 7.006156], [3.480141, 11.776548, 7.123351], [2.401161, 11.048345, 19.207547], [3.434348, 12.862986, 17.394044], [4.419794, 11.046218, 16.927908], [3.45211, 12.865589, 15.207632], [4.437528, 11.048523, 14.741881], [2.408741, 11.047659, 12.924919], [5.438399, 9.234865, 19.207636], [0.37524, 11.049778, 17.394245], [1.360854, 9.233624, 16.92786], [0.392512, 11.053973, 15.208361], [1.37874, 9.237371, 14.741267], [5.451487, 9.240301, 12.926383], [2.37988, 7.421409, 19.207448], [3.412223, 9.236755, 17.394512], [4.399133, 7.4205, 16.928326], [3.429697, 9.239514, 15.20867], [4.417403, 7.42473, 14.743876], [2.393435, 7.42424, 12.925265], [5.417085, 5.608051, 19.20744], [0.354391, 7.423608, 17.394318], [1.340528, 5.606349, 16.928744], [0.372683, 7.426448, 15.208051], [1.3595, 5.608776, 14.746039], [5.431644, 5.60889, 12.936143], [2.358463, 3.794499, 19.207528], [3.392044, 5.609815, 17.394502], [4.377014, 3.792631, 16.928723], [3.410775, 5.613865, 15.209117], [4.395327, 3.794502, 14.745683], [2.368326, 3.804434, 12.932395], [5.395654, 1.981159, 19.207616], [0.332862, 3.795798, 17.39479], [1.318041, 1.97911, 16.928692], [0.35042, 3.798974, 15.209884], [1.335679, 1.981404, 14.74453], [5.403775, 1.979853, 12.931435], [2.337119, 0.167616, 19.207588], [3.369428, 1.982102, 17.394879], [4.355422, 0.166103, 16.928471], [3.386503, 1.985778, 15.209488], [4.374134, 0.16959, 14.743673], [2.342558, 0.172298, 12.935247], [5.459768, 12.861733, 19.207423], [0.311181, 0.168577, 17.394757], [1.383262, 12.859921, 16.928243], [0.328205, 0.170942, 15.210091], [1.400902, 12.862796, 14.743617], [5.466454, 12.866334, 12.924313]]}}, "notes_on_the_results": {"warnings": ["Whatever its alignment is said to be, the junction has next to no gap, by HSE06's or r²SCAN's edges or at the k-points of the strained stack. Electrons can then cross between the sheets, which the stack's coarse k-mesh counts badly, so the dipole, the barriers and the type of alignment are unreliable."]}, "run_times": ["r²SCAN+rVV10 relaxation of a free sheet in VASP, on 8×8 k-points (4 atoms): 1,366 s on 16 vCPUs (AMD EPYC).", "r²SCAN and HSE06 bands of a free sheet in VASP, on 12×10 k-points (4 atoms): 320 s on 16 vCPUs (AMD EPYC).", "r²SCAN bands of a free sheet with spin–orbit coupling in VASP, on 36×30 k-points (4 atoms): 1,749 s on 16 vCPUs (AMD EPYC).", "r²SCAN+rVV10 relaxation of a free sheet in VASP, on 9×9 k-points (6 atoms): 599 s on 16 vCPUs (AMD EPYC).", "r²SCAN and HSE06 bands of a free sheet in VASP, on 18×18 k-points (6 atoms): 616 s on 16 vCPUs (AMD EPYC).", "r²SCAN bands of a free sheet with spin–orbit coupling in VASP, on 36×36 k-points (6 atoms): 454 s on 16 vCPUs (AMD EPYC).", "r²SCAN+rVV10 search for the stack's spacing in VASP, on 4×2 k-points (68 atoms): 4,050 s on 16 vCPUs (AMD EPYC).", "r²SCAN+rVV10 relaxation of the stack in VASP, on 4×2 k-points (68 atoms): 3,621 s on 16 vCPUs (Intel Xeon).", "r²SCAN+rVV10 energy and dipole of the stack in VASP, on 4×2 k-points (68 atoms): 890 s on 16 vCPUs (AMD EPYC).", "r²SCAN+rVV10 energy and dipole of the stack's lower sheet in VASP, on 4×2 k-points (20 atoms): 612 s on 16 vCPUs (Intel Xeon).", "r²SCAN+rVV10 energy and dipole of the stack's upper sheet in VASP, on 4×2 k-points (48 atoms): 725 s on 16 vCPUs (AMD EPYC)."]}